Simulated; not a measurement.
{"formula": "Bi3O4Cl", "space_group": "C2/c", "property": "an insulator's quasiparticle gap, with spin–orbit coupling", "method": {"name": "G₀W₀ with spin–orbit coupling, starting from the crystal as relaxed in r²SCAN", "program": "dft", "run_in": "G₀W₀ with spin–orbit coupling", "as_run": ["G₀W₀ from r²SCAN, by the DFT code, on the structure that r²SCAN relaxed in the DFT code, with the screening's full dependence on frequency and without phonons. Each band edge is then moved as spin–orbit coupling moves it in r²SCAN."], "by_quantity": ["band gap, least direct gap: G₀W₀ from r²SCAN, plus r²SCAN's shift by spin–orbit coupling"], "in_general": "One step of many-body perturbation theory corrects the band edges, usually r²SCAN's. With elements beyond Ni, each then moves as spin–orbit coupling moves it in r²SCAN. Excitons and phonons are left out. On 23 heavy-atom crystals it missed measured gaps by 0.2 eV on average and 0.9 at worst, mostly too wide. Beyond those, CsF's was 0.8 too narrow. Copper's filled d levels make gaps about 1 eV too narrow, probably partly because our basis is incomplete. The DFT code calculates the quasiparticle levels, and r²SCAN's with and without the coupling. Our own scripts extrapolate the first in plane waves and k-points, interpolate them onto the crystal's denser bands, and add the coupling's effect.", "caveats": ["No parameter was fitted to measurement, but r²SCAN is G₀W₀'s usual start here because it came nearest to measured gaps in tests, which may have included this crystal."]}, "notes": ["G₀W₀ from r²SCAN, by the DFT code, on the structure that r²SCAN relaxed in the DFT code, with the screening's full dependence on frequency and without phonons. Each band edge is then moved as spin–orbit coupling moves it in r²SCAN."], "caution": "Some of these results are doubtful; see the notes after them.", "structure": {"cell": {"a": 19.452, "b": 5.692, "c": 5.73, "beta": 105.69}, "sites": [["Bi", "4e", 0, 0.704, 0.25], ["Bi", "8f", 0.1455, 0.2051, 0.4365], ["O", "8f", 0.0648, 0.4312, 0.4829], ["O", "8f", 0.0927, 0.039, 0.1082], ["Cl", "4c", 0.25, 0.25, 0]], "relaxed_in": "r²SCAN", "starting_structure": "a measured one from the Crystallography Open Database"}, "values": {"band_gap_by_G₀W₀_plus_r²SCAN's_shift_by_spin–orbit_coupling_in_eV": 3.75, "least_direct_gap_by_G₀W₀_plus_r²SCAN's_shift_by_spin–orbit_coupling_in_eV": 3.83, "excess_of_the_least_direct_gap_over_the_band_gap_by_G₀W₀_plus_r²SCAN's_shift_by_spin–orbit_coupling_in_eV": 0.08}, "notes_on_the_results": {"notes": ["Band gap in G₀W₀, with spin–orbit coupling: 3.75 eV, indirect, from the zone-boundary point k = (0.5, 0.5, 0) to the zone-boundary point k = (1, 0, 0). The least direct gap is 3.83 eV, at the zone-boundary point k = (1, 0, 0). Here k is in the reciprocal axes of the conventional cell. Without the coupling the band gap is 4.01 eV. The steps and the error that follow are of that gap.", "In r²SCAN, G₀W₀'s two edge states lie 3.00 eV apart. With bare exact exchange in place of r²SCAN's exchange and correlation they would lie 10.1 eV apart, so screening takes back 6.1 eV. The quasiparticles' weights Z are 0.77 at the top and 0.82 at the bottom.", "Convergence: 20 k-points, with the screening and the empty bands cut off at 100 eV, give an unconverged 3.65 eV. Extrapolating the mesh, from 9 and 20 points, changes that by −0.01 eV. Extrapolating the basis, by runs with harder PAW files and cutoffs of up to 260 eV on a coarser mesh, and by a remainder that is fitted to higher cutoffs in small cells, changes it by +0.38 eV. An edge lies between the mesh's points, where the correction is interpolated. The numerical error is about ±0.09 eV, mostly from the basis."], "on_the_method": {"caveats": ["An edge lies between the mesh's points, where the correction is interpolated. The numerical error is about ±0.09 eV, mostly from the basis."], "uncertainty_of_the_calculation": {"band gap": "0.09 eV"}}}, "run_times": {"this_calculation": ["G₀W₀@r²SCAN quasiparticle energies with their ground state, 3 runs (16 atoms): from 16 s (4 k-points, 770 bands, 100 eV screening cutoff) to 32 s (4 k-points, 846 bands, 105 eV screening cutoff) on 4 vCPUs (AMD EPYC), summing to 72 s.", "G₀W₀@r²SCAN quasiparticle energies with their ground state, 2 runs (16 atoms): 20 s (20 k-points, 770 bands, 100 eV screening cutoff) and 27 s (4 k-points, 1,570 bands, 165 eV screening cutoff) on 16 vCPUs (Intel Xeon).", "G₀W₀@r²SCAN quasiparticle energies with their ground state (16 atoms, 4 k-points, 3,007 bands, 260 eV screening cutoff): 41 s on 60 vCPUs (AMD EPYC).", "r²SCAN single point with band energies (16 atoms, 36 k-points, bands at 7 k-points): 5 s on 16 vCPUs (Intel Xeon).", "r²SCAN single point with band energies (16 atoms, 36 k-points, bands at 1 k-point): 6 s on 4 vCPUs (AMD EPYC 9R45).", "r²SCAN+SOC single point with band energies (16 atoms, 36 k-points, with a search for the band edges over many further k-points): 17 s on 16 vCPUs (Intel Xeon).", "Together these used 65 vCPU-minutes."]}}